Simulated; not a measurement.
{"formula": "ZrNb2Co9", "space_group": "R-3m", "property": "plasma frequency and Fermi velocity", "method": {"name": "r²SCAN", "program": "The DFT code and BoltzTraP2 26.3.1", "known_error": "In our tests on 28 metals, its plasma frequencies missed the measured ones by 13% in the median and were mostly too high, most of all in the magnets Fe and FeSn, at 1.7 and 2.6 times the measured."}, "notes": ["BoltzTraP2 interpolated the bands from 1030 irreducible k-points. The sums over the Fermi surface are at 300 K, without spin–orbit coupling. The plasma frequency is Drude's, unscreened. All electrons are taken to have one mean free path λ, which isn't calculated. Correlations that make electrons heavier are left out.", "These are the figures of the magnetic order that is given, and can change much with that order.", "The remaining notes are on the crystal's structure and ground state.", "r²SCAN puts the magnetic metals Cr, Fe and Co too low in energy beside many of their compounds, so one that has been made can seem unstable, most of all where that element is among its competing phases.", "r²SCAN can give a metal moments that are too large, or that the real one lacks, and can choose the wrong order."], "values": {"plasma_frequency_eV": 2.61, "rms_fermi_velocity_1e5_m_per_s": 1.75, "resistivity_times_mean_free_path_1e-16_ohm_m2": 14.5, "lowest_plasma_frequency_eV": 2.41, "highest_plasma_frequency_eV": 2.71, "resistivity_times_mean_free_path_along_best_axis_1e-16_ohm_m2": 13.6, "resistivity_times_mean_free_path_along_worst_axis_1e-16_ohm_m2": 16.8, "spin_polarisation_of_current_percent": 19}, "structure": {"cell": {"a": 4.771, "c": 23.472}, "sites": [["Zr", "3a", 0, 0, 0], ["Nb", "6c", 0, 0, 0.1437], ["Co", "3b", 0, 0, 0.5], ["Co", "6c", 0, 0, 0.3338], ["Co", "18h", 0.1655, 0.8345, 0.2491]], "relaxed_in": "r²SCAN", "starting_structure": "a calculated one from the Alexandria database"}, "ground_state": {"method": "r²SCAN", "program": "dft", "energy_above_hull_meV_per_atom": 47, "magnetic_order": "ferromagnetic"}, "notes_on_the_results": {"notes": ["The plasma frequency is 2.71 eV in the ab plane and 2.41 along c, with a root mean square of 2.61.", "The resistivity times λ is 13.6 × 10⁻¹⁶ Ω m² in the ab plane and 16.8 along c, with a harmonic mean of 14.5.", "The mean plasma frequency is 2.02 eV for the majority spin and 1.66 eV for the minority spin, which add in squares. In these sums the two spins have 0.32 and 0.78 states per eV and atom, with root-mean-square velocities of 2.50 and 1.32 × 10⁵ m/s. With one relaxation time, the current's spin polarisation is 19%, in favour of the majority spin."]}, "run_times": {"this_property": ["r²SCAN single point with band energies, 10 runs (12 atoms, 784 k-points, spin-polarised): from 18 s (bands at 198 k-points) to 1.9 min (bands at 320 k-points) on 16 vCPUs, summing to 9.9 min.", "BoltzTraP2, band interpolation and Boltzmann transport, 4 runs (12 atoms, 26 bands): from 7 s (58 irreducible k-points) to 14 s (1,030 irreducible k-points) on 4 vCPUs (Intel Xeon), summing to 36 s.", "Together these used 2.7 vCPU-hours."]}}